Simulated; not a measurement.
{"material": "amorphous Si₅₄Mg₄₆ oxynitride with 38% N", "nominal_atomic_percent": {"Mg": 20.05, "N": 21.44, "O": 34.97, "Si": 23.54}, "how_its_cells_were_made": "The learned potential PET-MAD-S 1.6 cooled 6 melts of about 101 atoms (starting temperature 3700 to 3900 K) at 81 to 85 K/ps, with its pressure corrected to DFT's, to 45% of their starting temperature, and then to 300 K in a few ps. VASP, in r²SCAN+rVV10 without spin, then relaxed each glass's atoms and volume at 0 K. Springs kept the hot anions from pairing. So fast a quench leaves more disorder than a real glass has, and the composition may really crystallise or unmix.", "cell": "Number 5 of 6. One cell's values scatter about the glass's.", "atoms_in_the_cell": {"Mg": 19, "N": 20, "O": 35, "Si": 23}, "structure": {"method": "A learned potential's quench, last relaxed in r²SCAN+rVV10 by our DFT code.", "cubic_cell_side_angstrom": 10.471, "positions_angstrom": {"Mg": [[7.41, 2.05, 4.82], [6.08, 9.71, 6.52], [9.93, 7.0, 9.57], [9.32, 7.45, 2.47], [5.75, 4.98, 9.78], [7.17, 3.25, 1.94], [2.47, 7.25, 7.07], [6.17, 10.47, 3.01], [0.87, 1.79, 0.34], [4.85, 5.33, 1.96], [7.82, 6.48, 7.08], [7.88, 4.91, 4.3], [4.19, 8.91, 8.6], [1.4, 9.88, 8.77], [5.2, 4.48, 4.8], [1.98, 9.86, 5.84], [4.95, 7.93, 1.53], [9.96, 3.83, 6.87], [2.32, 4.36, 5.66]], "N": [[8.42, 3.88, 8.15], [9.15, 7.97, 5.88], [3.84, 6.05, 5.87], [1.84, 9.95, 2.43], [5.57, 0.02, 8.56], [4.35, 9.75, 2.23], [4.88, 6.91, 3.37], [3.65, 2.33, 8.71], [2.73, 8.38, 4.57], [10.07, 0.39, 1.21], [6.0, 5.27, 7.74], [7.6, 7.98, 3.46], [10.25, 6.28, 3.74], [2.8, 9.08, 10.32], [8.11, 0.02, 4.97], [9.36, 2.36, 5.67], [2.93, 1.43, 0.8], [0.06, 10.27, 6.48], [1.92, 3.62, 10.01], [0.89, 3.77, 4.24]], "O": [[7.96, 9.51, 7.73], [0.0, 1.08, 3.89], [9.34, 2.59, 0.2], [8.1, 0.62, 9.74], [3.4, 6.96, 8.82], [9.9, 9.14, 3.43], [0.93, 4.81, 1.73], [5.67, 9.14, 4.74], [10.37, 8.52, 8.46], [6.45, 6.54, 5.48], [1.29, 6.53, 10.25], [6.81, 8.86, 10.2], [3.8, 3.15, 5.09], [8.04, 6.86, 8.93], [6.17, 6.58, 0.53], [7.41, 1.26, 1.75], [8.7, 3.26, 3.34], [6.81, 3.69, 5.75], [4.77, 1.07, 6.43], [3.17, 0.52, 4.54], [8.85, 7.4, 0.69], [5.44, 7.95, 7.33], [9.99, 4.94, 9.95], [2.65, 9.2, 7.45], [7.38, 4.19, 0.2], [3.57, 6.63, 1.0], [4.58, 3.85, 0.52], [5.64, 1.57, 4.04], [6.19, 2.56, 8.09], [2.52, 5.69, 3.66], [6.24, 4.47, 3.14], [9.03, 5.37, 5.91], [1.44, 3.51, 7.23], [1.08, 1.36, 8.86], [0.95, 6.29, 6.32]], "Si": [[10.04, 2.79, 4.17], [3.15, 9.62, 3.49], [3.45, 6.89, 4.34], [7.1, 10.04, 9.09], [8.69, 3.87, 9.78], [3.02, 10.25, 1.14], [6.9, 3.84, 7.4], [7.45, 7.35, 10.35], [8.57, 8.94, 4.47], [8.66, 1.12, 0.71], [1.96, 2.67, 8.49], [2.78, 7.33, 10.27], [6.13, 7.66, 4.22], [0.24, 10.36, 2.64], [5.24, 6.45, 6.78], [4.31, 1.64, 4.95], [10.11, 6.53, 5.42], [3.47, 2.78, 10.45], [4.97, 1.51, 8.03], [0.98, 5.17, 3.32], [9.61, 0.74, 5.48], [1.02, 4.92, 0.14], [9.53, 9.09, 7.2]]}}, "density": {"method": "The volume that VASP's r²SCAN+rVV10 gave after the learned potential's quench.", "known_error": "It was 4% from the measured density (root mean square) in 45 oxide glasses and dense films.", "g_per_cm3": 2.82}, "thermal_conductivity": {"method": "Calculated by the harmonic theory of Allen and Feldman, in r²SCAN+rVV10 without spin, by our plane-wave PAW DFT code. That relaxed the cell's atoms again at its volume, to 0.003 eV/Å, and found its force constants by perturbation theory, at 500 eV and Γ. They were interpolated to 4×4×4 wavevectors, with the long-ranged forces of the Born charges. A mode's diffusivity sums its couplings to the others by the heat flux, and we gave that sum's delta function a Gaussian's standard deviation of 1.5 meV, which is four spacings of the lower half of the modes. The modes have Bose–Einstein statistics, and the structure is frozen at every temperature. Anharmonicity, the long free paths of sound waves, any electrons' heat and a film's interfaces are left out.", "known_error": "It usually reads low, and it failed its check on films. For about 55 bulk oxide glasses at room temperature, it gave a median 0.8 of the measured value, and 0.65 to 1.1 for eight in ten. About a quarter of those were measured as diffusivities, which we multiplied by our own heat capacities. For 19 oxide and nitride films the median was 0.8 too, but that range was 0.5 to 1.6, and it predicted the changes between one laboratory's films no better than assuming none. In–Zn and In–Ga–Zn oxides read 0.45 to 0.75, and no oxide of Hf or Zr could be checked. Other temperatures are nearly unchecked, and the cold values can be much lower still, as Si₃N₄'s was at 100 K.", "at_300_k_w_per_m_k": 1.25, "along_x_y_and_z_at_300_k_w_per_m_k": [1.27, 1.29, 1.2], "by_temperature_w_per_m_k": {"100 K": 0.545, "150 K": 0.821, "200 K": 1.02, "250 K": 1.15, "300 K": 1.25, "400 K": 1.38, "500 K": 1.45, "600 K": 1.5}}, "dielectric_response": {"method": "Perturbation theory in r²SCAN+rVV10 by our DFT code, on a shifted 2×2×2 mesh, with the ions' part from the harmonic modes at Γ. One soft mode can dominate that part in a cell.", "known_error": "These weren't themselves checked against measurements. In 356 oxide cells both constants were a median 2% above those of a method in VASP, whose static constant erred by about 25% against measured oxides. That one was 1.6 to 1.8 times too high for five of nine films with much La or Zr, and only 0.4 to 0.6 of the four highest measured constants, those of Nb₂O₅, SrTa₂O₆, LaLuO₃ and a bismuth borate.", "electronic_dielectric_constant": 3.03, "static_dielectric_constant": 8.77, "mean_born_charges_e": {"Mg": 2.04, "N": -2.19, "O": -1.88, "Si": 3.08}}, "run_times": ["r²SCAN+rVV10 relaxation, perturbation theory with a field and Allen–Feldman sums in our DFT code (97 atoms): 372 s on 16 vCPUs (AMD EPYC)."]}